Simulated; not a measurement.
{"formula": "LaRh2GaSi", "space_group": "I4mm", "property": "band gap", "method": {"name": "HSE06, without phonons or spin–orbit coupling", "program": "dft", "known_error": "In our tests HSE06 closed several narrow gaps, of up to 0.3 eV, and an optical one of 0.75 eV. A zero can also be false where the real crystal has a lower symmetry."}, "caution": "The crystal's structure or ground state is in some doubt; see the notes after the results.", "values": {"band_gap_eV": 0.0}, "structure": {"cell": {"a": 4.197, "c": 10.369}, "sites": [["La", "2a", 0, 0, 0], ["Rh", "4b", 0, 0.5, 0.2416], ["Ga", "2a", 0, 0, 0.3718], ["Si", "2a", 0, 0, 0.6354]], "relaxed_in": "r²SCAN", "starting_structure": "a calculated one from the Open Quantum Materials Database"}, "ground_state": {"method": "r²SCAN", "program": "dft", "energy_above_hull_meV_per_atom": 0, "band_gap_eV": 0.0, "magnetic_order": "none"}, "notes_on_the_results": {"notes": ["The remaining notes are on the crystal's structure and ground state.", "Learned potentials relaxed some other structures of this formula and put them higher, and DFT didn't calculate them, so one may still be lower."]}, "run_times": {"this_property": ["HSE06 single point with band energies (5 atoms, 243 k-points, bands at 8 k-points): 24 s on 16 vCPUs (AMD EPYC)."]}}